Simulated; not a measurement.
{"formula": "La5Zn2Ga", "space_group": "I4/mcm", "property": "plasma frequency and Fermi velocity", "method": {"name": "r²SCAN", "program": "The DFT code and BoltzTraP2 26.3.1", "known_error": "In our tests on 28 metals, its plasma frequencies missed the measured ones by 13% in the median and were mostly too high, most of all in the magnets Fe and FeSn, at 1.7 and 2.6 times the measured."}, "notes": ["BoltzTraP2 interpolated the bands from 728 irreducible k-points. The sums over the Fermi surface are at 300 K, without spin–orbit coupling. The plasma frequency is Drude's, unscreened. All electrons are taken to have one mean free path λ, which isn't calculated. Correlations that make electrons heavier are left out.", "These are the figures of the magnetic order that is given, and can change much with that order."], "caution": "The crystal's structure or ground state is in some doubt; see the notes after the results.", "values": {"plasma_frequency_eV": 1.91, "rms_fermi_velocity_1e5_m_per_s": 2.23, "resistivity_times_mean_free_path_1e-16_ohm_m2": 33.2, "lowest_plasma_frequency_eV": 1.48, "highest_plasma_frequency_eV": 2.09, "resistivity_times_mean_free_path_along_best_axis_1e-16_ohm_m2": 28.1, "resistivity_times_mean_free_path_along_worst_axis_1e-16_ohm_m2": 51.9, "spin_polarisation_of_current_percent": -6}, "structure": {"cell": {"a": 7.846, "c": 15.455}, "sites": [["La", "4c", 0, 0, 0], ["La", "16l", 0.1723, 0.6723, 0.153], ["Zn", "8h", 0.3852, 0.8852, 0], ["Ga", "4a", 0, 0, 0.25]], "relaxed_in": "r²SCAN", "starting_structure": "a calculated one from the Alexandria database"}, "ground_state": {"method": "r²SCAN", "program": "dft", "energy_above_hull_meV_per_atom": 31, "magnetic_order": "ferromagnetic", "kind_of_order_is_decided_in_this_method": false}, "notes_on_the_results": {"notes": ["The plasma frequency is 2.09 eV in the ab plane and 1.48 along c, with a root mean square of 1.91.", "The resistivity times λ is 28.1 × 10⁻¹⁶ Ω m² in the ab plane and 51.9 along c, with a harmonic mean of 33.2.", "The mean plasma frequency is 1.31 eV for the majority spin and 1.39 eV for the minority spin, which add in squares. In these sums the two spins have 0.40 and 0.43 states per eV and atom, with root-mean-square velocities of 2.20 and 2.25 × 10⁵ m/s. With one relaxation time, the current's spin polarisation is 6%, in favour of the minority spin.", "The remaining notes are on the crystal's structure and ground state.", "The magnetic order is undecided, since a rougher run with opposed spins, which are slight within the atomic spheres, ended near or below parallel spins and wasn't followed up. DFT often gives a metal weak moments that the real one lacks, so this one's may not be real."]}, "run_times": {"this_property": ["r²SCAN single point with band energies, 9 runs (16 atoms, 200 k-points, spin-polarised): from 36 s (bands at 20 k-points) to 3.5 min (bands at 728 k-points) on 16 vCPUs, summing to 20 min.", "BoltzTraP2, band interpolation and Boltzmann transport, 5 runs (16 atoms): from 4 s (22 bands, 20 irreducible k-points) to 15 s (24 bands, 728 irreducible k-points) on 4 vCPUs (AMD EPYC), summing to 33 s.", "Together these used 5.4 vCPU-hours."]}}